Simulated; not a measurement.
{"formula": "Hg2VO3(AsO4)", "space_group": "Cm", "property": "refractive index and optical absorption", "method": {"name": "r²SCAN by independent particles, moved to HSE06's gap, without excitons, local fields, phonons or spin–orbit coupling", "program": "dft", "known_error": "In our tests on 54 crystals with direct gaps over 1.2 eV, it missed the refractive index measured below the gap by 3% on average, while Abbe numbers were about a quarter too high, and absorption near the edge was often only half the measured."}, "notes": ["If p, d or f levels of Hg form a band edge, spin–orbit coupling mixes them, which can brighten a weak or forbidden transition, though not one that parity forbids, and can shrink the spread between polarisations.", "The onsets share the error of HSE06's gap. In our tests on 25 oxides of early transition metals to which it gave 2 to 4 eV, HSE06 missed the measured gap, mostly an edge of absorption, by 0.4 eV on average, and was usually too wide.", "Coordinates of k are in the reciprocal axes of the conventional cell.", "The remaining notes are on the crystal's structure and ground state.", "The gap in r²SCAN is typically 20 to 30% too narrow, by our tests."], "caution": "Some of these results are doubtful; see the notes after them.", "values": {"refractive_index_at_long_wavelengths": 2.07, "electronic_permittivity": 4.27, "refractive_index_at_589_nm": 2.14, "refractive_index_at_589_nm_by_polarisation": {"at 29° from a": 2.04, "along b": 2.18, "at 42° from c": 2.2}, "birefringence_at_long_wavelengths": 0.141, "birefringence_at_589_nm": 0.165, "abbe_number": 18, "onset_of_direct_absorption_at_1_per_μm_eV": 3.74, "onset_above_band_gap_eV": 0.74, "onset_of_direct_absorption_at_10_per_μm_eV": 4.02, "direct_absorption_at_589_nm_per_μm": 0, "efficiency_of_an_ideal_solar_cell_0.5_μm_thick_by_direct_absorption_percent": 0.3}, "structure": {"cell": {"a": 7.298, "b": 9.067, "c": 4.953, "beta": 103.08}, "sites": [["Hg", "4b", 0, 0.2012, 0], ["V", "2a", 0.2863, 0, 0.5802], ["As", "2a", 0.7275, 0, 0.4105], ["O", "2a", 0.1193, 0, 0.2813], ["O", "2a", 0.5113, 0, 0.4923], ["O", "2a", 0.8905, 0, 0.71], ["O", "4b", 0.2391, 0.3453, 0.2268], ["O", "4b", 0.2671, 0.1524, 0.7686]], "relaxed_in": "r²SCAN", "starting_structure": "a calculated one from the Open Quantum Materials Database"}, "ground_state": {"method": "r²SCAN", "program": "dft", "energy_above_hull_meV_per_atom": 14, "magnetic_order": "none"}, "notes_on_the_results": {"notes": ["Every transition is moved up by 1.09 eV, which makes the least direct gap 3.71 eV, as in HSE06. The band gap in HSE06 is 3.00 eV, and without phonons nothing is absorbed between the two.", "The transition across r²SCAN's least direct gap, at a point near k = (0.13, 0, 0.1), is weak: its Kane energy 2|p|²/m is 0.11 eV, as a mean over polarisations. The first transition at that point whose mean Kane energy is 1 eV or more lies 2.82 eV higher.", "Some polarisation reaches 1 per μm at 3.71 eV, and at 3.92 eV all of them do, a spread of 0.21 eV. The first polarisation lies along b and the last at 37° from a, 90° apart.", "Up to 11 eV, the mean ε₂, smoothed by 0.1 eV, has peaks of 4.5 at 5.5 eV and 5.1 at 6.9 eV.", "Sunlight (AM1.5G) offers 1.8 mA/cm² above the band gap of 3.00 eV, of which a film 500 nm thick on a mirror, with no reflection at its front, absorbs 0.1 by direct transitions. With only the radiative loss of a perfect absorber with that gap, a film's efficiency would be 0.3%. With so indirect a gap a real film also absorbs with a phonon's help, as silicon does, and could be far more efficient.", "Spin–orbit coupling, which is left out, narrows the least direct gap by 0.07 eV, and may move the onsets by as much."]}, "run_times": {"this_property": ["HSE06 single point with band energies (11 atoms, 75 k-points, bands at 7 k-points): 40 s on 16 vCPUs (Intel Xeon).", "r²SCAN single point with independent-particle optics (11 atoms, 120 k-points, 60-point k-mesh for the optics, 95 bands, k·p interpolation between the k-points): 94 s on 4 vCPUs (Intel Xeon).", "r²SCAN single point with independent-particle optics (11 atoms, 120 k-points, 1 k-point for the optics, 24 empty bands): 56 s on 4 vCPUs (Intel Xeon).", "Together these used 21 vCPU-minutes."]}}